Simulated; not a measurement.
{"formula": "MgPdTeO6", "space_group": "P-31c", "property": "Bader charges", "method": {"name": "r²SCAN, with Bader's analysis of the density", "program": "our DFT code", "known_error": "In our tests on over 100 crystals, our DFT code's and VASP's mean charges of an element differed by 0.01 e in the median, and by about 0.3 e at most, in perchlorates, where our DFT code's match a calculation with all the electrons."}, "notes": ["A Bader charge is not an oxidation state: in a salt it's usually smaller, and in an alloy it also counts how the atoms share the space.", "Our own script averages the atoms' charges, and gives any maximum of the density on a bond between two like atoms of a non-metal or metalloid to those atoms.", "The values leave out spin–orbit coupling.", "The remaining notes are on the crystal's structure and ground state.", "In our tests on compounds of Rh, Ir, Pd, Pt or Au with oxygen or a halogen, the gap in r²SCAN was typically 30 to 50% narrower than HSE06's, which may itself be too wide."], "structure": {"cell": {"a": 5.081, "c": 9.034}, "sites": [["Mg", "2b", 0, 0, 0], ["Pd", "2c", "1/3", "2/3", 0.25], ["Te", "2d", "2/3", "1/3", 0.25], ["O", "12i", 0.0089, 0.3551, 0.6326]], "relaxed_in": "r²SCAN", "starting_structure": "a calculated one from the Alexandria database"}, "values": {"mean_charges_e": {"Mg": 1.79, "Pd": 1.53, "Te": 3.41, "O": -1.12}, "mean_basin_volumes_Å3": {"Mg": 5.1, "Pd": 10.7, "Te": 8.5, "O": 12.8}}, "ground_state": {"method": "r²SCAN", "program": "our DFT code", "energy_above_hull_meV_per_atom": 0, "magnetic_order": "none"}, "run_times": {"this_property": ["Our DFT code, r²SCAN single point with Bader charges (18 atoms, 256 k-points): 20 s on 4 vCPUs (AMD EPYC)."]}}